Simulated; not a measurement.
{"formula": "Rb2TcS3", "space_group": "C2/m", "property": "magnetic ground state among collinear orders", "method": {"name": "r²SCAN+rVV10", "program": "dft", "known_error": "On insulators without a U in our tests, it told rightly whether a magnet has a net moment or is an antiferromagnet in 124 of 135, missed measured ordered moments by 0.4 μB on average, and gave an order to 9 of 22 that really have none. Its competing phases and elements may have used any of our builds. Put on one zero, their energies agreed within 0.13 meV per atom in nine of ten, but about one magnetic run in fifty ended in another state."}, "notes": ["The moments are spins alone, and a site's is that within a sphere whose radius is about 0.4 of its atom's shortest bond.", "A label such as S1 counts that element's sites, in the structure's order.", "Without a U, the gap in r²SCAN+rVV10 of a compound with moments on an open d shell can be several times too narrow."], "caution": "Some of these results are doubtful; see the notes after them.", "structure": {"cell": {"a": 13.234, "b": 6.865, "c": 9.607, "beta": 124.81}, "sites": [["Rb", "4i", 0.0842, 0, 0.3646], ["Rb", "4i", 0.2957, 0, 0.1844], ["Tc", "4i", 0.3914, 0, 0.8299], ["S", "4g", 0, 0.24, 0], ["S", "4i", 0.2051, 0, 0.7764], ["S", "4i", 0.3913, 0, 0.5998]], "relaxed_in": "r²SCAN+rVV10", "starting_structure": "a calculated one from the Open Quantum Materials Database"}, "values": {"magnetic_order": "antiferromagnetic", "kind_of_order_is_decided_in_this_method": true, "net_moment_μB_per_formula_unit": 0.0, "site_moments_μB": {"Tc": [1.09, -1.09], "S1": [0.04, -0.04], "S2": [0.09, -0.09], "S3": [0.09, -0.09]}, "list_of_orders": [{"order": "the ground state's order (spins opposed in none of the Tc–Tc pairs at 2.87 Å, half at 6.24 Å and half at 7.10 Å)", "energy_meV_per_magnetic_atom": -6.9}, {"order": "spins opposed in none of the Tc–Tc pairs at 2.87 Å, none at 6.24 Å and all at 7.10 Å", "energy_meV_per_magnetic_atom": -1.5}, {"order": "spins opposed in none of the Tc–Tc pairs at 2.87 Å, all at 6.24 Å and none at 7.10 Å", "energy_meV_per_magnetic_atom": -0.9}, {"order": "parallel spins", "energy_meV_per_magnetic_atom": 0}, {"order": "spins opposed in all of the Tc–Tc pairs at 2.87 Å, half at 6.24 Å and half at 7.10 Å (0.7 μB on Tc)", "energy_meV_per_magnetic_atom": 93}]}, "ground_state": {"method": "r²SCAN+rVV10", "program": "dft", "energy_above_hull_meV_per_atom": 82}, "notes_on_the_results": {"notes": ["By their coarse meshes of k-points, the list's energies can be several meV off.", "Spins are parallel out to 2.87 Å, and opposed in half of the Tc–Tc pairs at 6.24 Å and in all at 6.86 Å. The spins form (111) layers 1.8 to 2.3 Å apart, two up and two down.", "This is the lowest state found from 18 collinear starts. The list's distances and energies, per Tc, are from rougher runs with fewer k-points, on one structure close to the final one. With the two compared states relaxed and with the full k-points, this state lies 6.8 meV per Tc below parallel spins. The list leaves out further states.", "Parallel spins end 92 meV per Tc lower from a later start than from their first one, which may come from another structure, other moments or another filling of the orbitals."]}}